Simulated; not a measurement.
{"formula": "Tm", "space_group": "P6_3/mmc", "property": "relaxed structure and ground state", "method": {"name": "optB88-vdW", "program": "VASP 6.6.1", "in_general": "The crystal is relaxed with density functional theory in VASP, a plane-wave PAW code, using optB88-vdW, a nonlocal van der Waals functional, with spin. DFT starts from a learned potential's guess (PET-MAD or PET-OMat) where that lies near the starting structure, and from the starting structure too where the guess goes far. A few collinear magnetic orders are tried wherever a moment survives, and the relaxation keeps the starting symmetry unless such an order lowers it. All this is at 0 K, for perfectly ordered crystals, without zero-point energy, spin–orbit coupling or a Hubbard U. VASP gives the energies, forces and stresses, and our own optimiser moves the atoms and the cell, with the stress corrected for the finite cutoff.", "caveats": ["Holding 4f in the core can leave false steps in formation energy against La and Lu, which keep it in the valence. We haven't measured them in optB88-vdW. A frozen 4f shell overstates the lanthanides' contraction. In our r²SCAN tests against measured cells, insulators' volumes were typically 2% too large with Pr or Nd and 1 to 2% too small with Dy to Tm, against 0.5% too large with Y, La or Lu.", "Our PAW files hold the 4f electrons of Tm in the core, as those of a trivalent ion, so its 4f moments and levels are left out unless a method treats that shell by name."]}, "notes": ["Tm is calculated as trivalent, with its 4f electrons held in the core, so their moment and levels are left out.", "Holding 4f in the core can leave false steps in formation energy against La and Lu, which keep it in the valence. We haven't measured them in optB88-vdW. A frozen 4f shell overstates the lanthanides' contraction. In our r²SCAN tests against measured cells, insulators' volumes were typically 2% too large with Pr or Nd and 1 to 2% too small with Dy to Tm, against 0.5% too large with Y, La or Lu."], "structure": {"cell": {"a": 3.527, "c": 5.466}, "sites": [["Tm", "2c", "1/3", "2/3", 0.25]], "relaxed_in": "optB88-vdW", "starting_structure": "a measured one from the Crystallography Open Database", "before_relaxation": {"space_group": "P6_3/mmc", "cell": {"a": 3.543, "c": 5.571}, "sites": [["Tm", "2c", "1/3", "2/3", 0.25]]}}, "values": {"volume_Å3_per_atom": 29.43, "density_g_per_cm3": 9.53, "formation_energy_eV_per_atom": 0.0, "band_gap_eV": 0.0, "magnetic_order_without_4f_moments": "none"}, "measured": ["Measured at an unlisted temperature: a = 3.543 Å and c = 5.571 Å (Harris and Raynor, Journal of the Less-Common Metals 17, 336, 1969; COD 1540058). The relaxed volume is 2.8% smaller."], "notes_on_the_results": {"notes": ["Relaxed Tm: space group P6_3/mmc, 2 atoms in the primitive cell, 29.43 Å³ per atom, 9.53 g/cm³", "Neighbours: Tm has 12 Tm (6 at 3.41 and 6 at 3.53 Å) [anticuboctahedron].", "Formation energy: 0.000 eV per atom, from hcp Tm (space group P6_3/mmc).", "Magnetism: no moments. No lower state came from starting with parallel or opposed spins. Tm's 4f moment is left out, since its 4f electrons are held in the core.", "Band gap (optB88-vdW): none, so it is a metal. The density of states at the Fermi level, averaged over about 0.1 eV, is 1.65 per eV per atom."]}, "run_times": {"this_calculation": ["VASP, optB88-vdW single point, 7 runs (light settings): from 5 s (2 atoms, 847 k-points) to 65 s (4 atoms, 504 k-points, spin-polarised) on 16 vCPUs, summing to 3.3 min.", "The learned potential PET-OMat, finite-difference Hessian to precondition DFT's relaxation, 2 runs (2 atoms): 13 s each on 4 vCPUs (AMD EPYC).", "VASP, optB88-vdW relaxation, 2 runs (2 atoms): 39 s (847 k-points, 4 steps) and 72 s (2,250 k-points, 3 steps) on 16 vCPUs (Intel Xeon).", "VASP, optB88-vdW single point with band energies (2 atoms, 847 k-points, bands at 174 k-points): 22 s on 16 vCPUs (Intel Xeon).", "Together these used 89 vCPU-minutes."]}}